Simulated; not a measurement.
{"material": "amorphous SiO₂/largely crystalline HfO₂ with an oxide layer of 75% Lu and 25% Nb", "family": "dipole layers between amorphous silica and largely crystalline hafnia", "design": {"dopant": "Lu", "codopant": "Nb", "share": 25}, "added_cations_1e14_per_cm2": {"Lu": 5.44, "Nb": 1.81}, "method": "Learned potentials made this structure. NEP89 quenched the two films, and PET-MAD relaxed them, and then, with every mass set to 25 u, melted the middle of the stack at 5000 K, held it at 3200 K for 4.5 ps, cooled it to 1400 K in 9 ps and then to 100 K, and relaxed it. r²SCAN at 500 eV (PAW, Γ point, dipole correction) then relaxed it for up to 12 steps, towards 0.12 eV/Å. Atoms tagged 0 stayed where the potentials put them, and those tagged 2 moved as one body. The undoped stacks' and crystalline oxides' values were calculated beforehand in the DFT code, with the same PAW files. A threshold shift is the vacuum step of a blank, which is the same stack with a layer of HfO₂, less this stack's.", "check_against_measurements": "This method missed its check: for six elements, differences between mean shifts were 0.32 V off, where 0.25 was allowed and predicting no change gives 0.44. That supports a large change's direction, and not its size. The other quantities are unchecked. No measured shift was compared for Lu. No measured shift was compared for Nb.", "limits": "There is no silicon channel, gate metal or fixed charge, and the layer was put at the interface by hand. The potentials have no explicit long-range electrostatics. PET-MAD's energies favour large dipoles more than r²SCAN's do, so it probably exaggerates differences between layers. The slab's free faces can set its gap. The melt's height is fixed by an assumed volume for each oxide, which the added thickness mostly repeats.", "note": "This is one small glass. Its step scatters from glass to glass by 0.6 to 1.2 V, depending on the layer, so only the mean of many is a prediction. A state's shares are as the DFT code divides it among the atoms, and another division would give other shares.", "zero_of_the_shifts": "The blank only adds HfO₂ to HfO₂, which should shift nothing, yet its vacuum step lies 0.26 ± 0.05 V from that of the stack with no layer, for an unknown cause. So the zero of these shifts is unsure by about that much, and those from the blank were mostly more negative than the measured ones. This layer's mean shift is negative from the blank and positive from the stack with no layer, so the calculation doesn't show which way it moves a threshold.", "threshold_shift_of_all_cells_V": {"mean": -0.088, "standard_error": 0.078, "cells": 126, "mean_from_the_stack_with_no_layer": 0.186}, "r2SCAN": {"vacuum_step_hafnia_less_silica_eV": 0.517, "slab_gap_eV": 3.567, "highest_filled_state_shares": {"O": 0.95, "Si": 0.0, "Hf": 0.04, "Nb": 0.0, "Lu": 0.01}, "lowest_empty_state_shares": {"O": 0.65, "Si": 0.34, "Hf": 0.0, "Nb": 0.0, "Lu": 0.01}, "threshold_shift_V": -1.401, "largest_force_left_eV_per_angstrom": 0.758, "dopants": {"Lu": {"effective_coordination_number": 5.17, "oxygen_bond_angstrom": 2.205, "share_of_its_oxygens_on_Si": 0.32, "share_of_its_oxygens_on_Hf": 0.5}, "Nb": {"effective_coordination_number": 4.58, "oxygen_bond_angstrom": 1.937, "share_of_its_oxygens_on_Si": 0.0, "share_of_its_oxygens_on_Hf": 0.64}}, "Si_O_Si_bridges": 44, "oxygens_on_one_Si": 7, "O_O_bonds": 0}, "structure_from_the_learned_potentials": {"cell_angstrom": [10.5, 10.5, 29.0], "elements": "O Si O O O O Si O O O Si O O Si O O Si Si Si O O Si O O O Si Si O Si O O O Si O O Si Si O O Si O Si O Si O O O O Si Si O O Si O O Si O O Si O O O O O O O Si O O O Si O O O Hf O O O O O Hf O O Hf O O Hf O O O Hf O O O Hf O O O Hf O Hf O O O O O O O O O O O Hf O O Hf Hf Hf O O Hf O O Hf Hf Hf Hf Hf Hf Hf O O O Hf Hf Hf O O O O O O Hf O Nb O O Lu Lu O O Lu O O O O O O O O O Lu Lu Nb O Lu", "tags": "0100100010110011011101001011001101001001100010000001001000010111011011111122122211121122122121122121112221121222221121222221212221111111211112121111111111111111111111", "positions_angstrom": [[7.891, 5.193, 6.289], [9.305, 1.839, 10.347], [6.822, 0.282, 8.018], [1.609, 0.13, 7.969], [1.78, 1.708, 10.25], [0.536, 1.276, 5.847], [8.693, 3.921, 6.953], [8.406, 7.182, 7.99], [3.608, 8.899, 11.894], [0.491, 7.145, 7.882], [8.877, 4.828, 10.029], [7.784, 1.716, 9.825], [2.058, 3.404, 5.339], [9.74, 7.282, 8.929], [9.953, 6.06, 9.992], [6.324, 7.5, 11.998], [4.563, 2.6, 8.227], [2.392, 8.095, 11.17], [2.547, 5.223, 12.663], [7.518, 5.698, 10.406], [5.439, 8.671, 7.722], [10.025, 9.382, 11.117], [3.94, 5.146, 5.2], [1.858, 6.798, 5.609], [2.259, 6.564, 11.639], [4.308, 0.776, 5.899], [6.602, 7.084, 10.499], [1.14, 9.088, 11.265], [6.03, 9.64, 8.872], [7.02, 7.79, 5.816], [4.623, 8.564, 15.148], [3.71, 1.248, 11.796], [7.302, 1.797, 8.285], [9.732, 8.745, 9.622], [4.41, 7.724, 5.454], [0.564, 7.515, 6.286], [4.807, 10.19, 14.905], [9.622, 7.086, 5.658], [4.414, 2.258, 5.15], [3.039, 2.466, 10.956], [9.696, 0.524, 11.244], [1.221, 1.483, 8.771], [6.127, 2.892, 8.325], [3.434, 6.524, 5.936], [4.362, 2.555, 15.436], [3.928, 3.719, 7.273], [5.436, 10.142, 5.541], [4.317, 1.161, 7.49], [8.194, 6.815, 6.409], [3.628, 3.622, 5.684], [8.135, 2.38, 7.001], [3.989, 5.506, 13.289], [0.884, 2.815, 6.268], [3.536, 6.479, 7.546], [10.121, 1.574, 8.97], [1.424, 10.497, 6.347], [8.848, 4.271, 8.513], [2.868, 0.084, 5.611], [5.616, 8.594, 6.105], [9.339, 3.452, 10.861], [0.703, 9.109, 6.028], [5.202, 6.569, 9.692], [2.637, 3.81, 11.74], [5.13, 10.214, 10.169], [10.112, 3.799, 6.179], [4.008, 2.801, 9.707], [4.026, 7.178, 8.86], [1.507, 2.741, 7.784], [6.914, 8.483, 9.666], [9.227, 8.574, 12.207], [4.457, 10.306, 11.753], [2.907, 8.026, 9.564], [0.91, 9.679, 17.436], [8.44, 8.707, 17.846], [10.105, 0.607, 22.321], [8.357, 9.991, 22.034], [10.018, 4.274, 16.501], [6.605, 9.669, 23.845], [8.356, 7.267, 21.842], [8.353, 2.018, 21.834], [9.795, 4.813, 18.474], [1.313, 7.935, 15.634], [8.219, 3.428, 18.128], [4.854, 8.521, 23.423], [9.968, 6.067, 20.217], [8.328, 0.88, 18.025], [1.354, 8.523, 23.426], [1.354, 4.744, 22.036], [3.288, 3.443, 19.929], [4.854, 9.992, 22.031], [8.354, 3.268, 23.42], [6.54, 3.229, 20.016], [8.355, 4.742, 22.034], [1.321, 4.703, 18.971], [8.579, 7.559, 19.555], [3.106, 1.976, 23.79], [3.109, 7.227, 23.799], [8.102, 5.98, 18.122], [6.604, 5.856, 22.325], [2.46, 3.981, 16.616], [1.203, 10.155, 19.364], [10.248, 0.854, 20.198], [4.852, 4.744, 22.035], [6.601, 7.228, 23.793], [6.604, 1.976, 23.788], [3.194, 6.199, 20.16], [6.272, 4.447, 16.542], [4.851, 7.268, 21.839], [0.007, 6.82, 17.861], [4.852, 2.018, 21.834], [10.101, 1.975, 23.793], [1.354, 9.993, 22.033], [3.104, 0.607, 22.319], [1.351, 7.27, 21.844], [2.924, 0.829, 20.176], [8.314, 2.055, 19.691], [8.356, 8.52, 23.425], [3.297, 4.846, 18.273], [3.103, 9.669, 23.846], [1.351, 2.02, 21.836], [4.853, 3.268, 23.42], [10.106, 9.667, 23.849], [10.102, 7.225, 23.802], [1.349, 6.988, 19.523], [10.104, 5.858, 22.328], [1.414, 2.719, 19.89], [1.353, 3.271, 23.422], [6.606, 0.605, 22.318], [3.103, 5.859, 22.327], [6.751, 9.967, 18.336], [10.434, 8.591, 19.844], [2.535, 6.587, 17.505], [6.622, 0.686, 20.137], [6.518, 4.737, 18.621], [4.983, 7.485, 19.674], [4.848, 2.064, 19.691], [6.604, 4.417, 23.848], [4.989, 6.056, 18.275], [7.634, 2.713, 15.42], [9.954, 3.334, 19.9], [9.525, 6.807, 15.37], [10.104, 4.416, 23.85], [2.347, 1.97, 16.26], [3.102, 4.417, 23.85], [5.866, 2.444, 16.368], [4.848, 3.405, 18.075], [1.412, 5.16, 13.773], [8.041, 5.077, 15.687], [3.035, 8.642, 16.882], [6.063, 0.408, 15.635], [9.192, 9.462, 15.34], [1.138, 5.681, 15.782], [6.817, 8.584, 19.852], [2.574, 8.631, 19.274], [4.994, 8.867, 18.12], [7.029, 6.476, 14.475], [0.679, 1.822, 15.42], [6.57, 6.1, 20.215], [3.366, 0.174, 15.625], [5.481, 1.15, 17.931], [5.161, 10.293, 13.236], [8.427, 8.013, 13.989], [5.203, 7.055, 13.712], [10.168, 8.423, 16.517], [1.534, 1.671, 18.154], [9.335, 2.026, 16.417]]}, "structure_after_r2SCAN": {"cell_angstrom": [10.5, 10.5, 29.0], "elements": "O Si O O O O Si O O O Si O O Si O O Si Si Si O O Si O O O Si Si O Si O O O Si O O Si Si O O Si O Si O Si O O O O Si Si O O Si O O Si O O Si O O O O O O O Si O O O Si O O O Hf O O O O O Hf O O Hf O O Hf O O O Hf O O O Hf O O O Hf O Hf O O O O O O O O O O O Hf O O Hf Hf Hf O O Hf O O Hf Hf Hf Hf Hf Hf Hf O O O Hf Hf Hf O O O O O O Hf O Nb O O Lu Lu O O Lu O O O O O O O O O Lu Lu Nb O Lu", "tags": "0100100010110011011101001011001101001001100010000001001000010111011011111122122211121122122121122121112221121222221121222221212221111111211112121111111111111111111111", "positions_angstrom": [[7.891, 5.193, 6.289], [9.326, 1.849, 10.341], [6.822, 0.282, 8.018], [1.609, 0.13, 7.969], [1.824, 1.686, 10.244], [0.536, 1.276, 5.847], [8.693, 3.921, 6.953], [8.406, 7.182, 7.99], [3.61, 9.16, 11.848], [0.491, 7.145, 7.882], [8.914, 4.824, 10.027], [7.805, 1.72, 9.817], [2.058, 3.404, 5.339], [9.74, 7.282, 8.929], [9.982, 6.058, 9.979], [5.957, 7.108, 11.883], [4.563, 2.6, 8.227], [2.538, 8.22, 11.104], [2.556, 5.299, 12.425], [7.555, 5.661, 10.391], [5.439, 8.671, 7.722], [10.043, 9.393, 11.094], [3.94, 5.146, 5.2], [1.858, 6.798, 5.609], [2.552, 6.645, 11.426], [4.308, 0.776, 5.899], [6.533, 6.966, 10.435], [1.137, 8.99, 11.201], [6.03, 9.64, 8.872], [7.02, 7.79, 5.816], [5.531, 8.271, 14.514], [3.842, 1.335, 11.829], [7.302, 1.797, 8.285], [9.7, 8.752, 9.603], [4.41, 7.724, 5.454], [0.564, 7.515, 6.286], [5.838, 9.894, 14.334], [9.622, 7.086, 5.658], [4.414, 2.258, 5.15], [3.085, 2.46, 10.944], [9.793, 0.552, 11.205], [1.221, 1.483, 8.771], [6.127, 2.892, 8.325], [3.434, 6.524, 5.936], [5.759, 2.254, 14.535], [3.928, 3.719, 7.273], [5.436, 10.142, 5.541], [4.317, 1.161, 7.49], [8.194, 6.815, 6.409], [3.628, 3.622, 5.684], [8.135, 2.38, 7.001], [3.833, 5.486, 13.43], [0.884, 2.815, 6.268], [3.536, 6.479, 7.546], [10.125, 1.607, 8.946], [1.424, 10.497, 6.347], [8.848, 4.271, 8.513], [2.868, 0.084, 5.611], [5.616, 8.594, 6.105], [9.369, 3.454, 10.86], [0.703, 9.109, 6.028], [5.311, 6.438, 9.418], [2.736, 3.881, 11.589], [5.105, 10.35, 10.009], [10.112, 3.799, 6.179], [4.029, 2.774, 9.689], [4.128, 7.234, 8.782], [1.507, 2.741, 7.784], [6.822, 8.473, 9.747], [9.122, 8.718, 12.172], [4.6, 10.407, 11.612], [3.138, 8.2, 9.515], [2.133, 9.578, 16.765], [9.491, 8.567, 17.0], [11.267, 0.447, 21.46], [9.52, 9.831, 21.173], [11.2, 4.169, 15.69], [7.768, 9.509, 22.985], [9.518, 7.107, 20.981], [9.515, 1.858, 20.974], [10.93, 4.638, 17.626], [2.392, 7.87, 14.843], [9.315, 3.297, 17.296], [6.017, 8.362, 22.562], [11.116, 5.896, 19.362], [9.518, 0.724, 17.209], [2.516, 8.363, 22.566], [2.516, 4.585, 21.176], [4.47, 3.274, 19.062], [6.016, 9.832, 21.17], [9.516, 3.109, 22.56], [7.696, 3.105, 19.187], [9.517, 4.582, 21.173], [2.493, 4.555, 18.09], [9.701, 7.398, 18.728], [4.268, 1.816, 22.929], [4.271, 7.068, 22.938], [9.289, 5.858, 17.279], [7.767, 5.696, 21.464], [3.776, 3.915, 15.738], [2.367, 9.939, 18.699], [11.423, 0.708, 19.343], [6.014, 4.584, 21.174], [7.764, 7.068, 22.933], [7.766, 1.817, 22.927], [4.382, 5.994, 19.311], [7.555, 4.304, 15.569], [6.013, 7.109, 20.978], [1.227, 6.685, 17.014], [6.014, 1.858, 20.973], [11.263, 1.815, 22.932], [2.516, 9.833, 21.173], [4.266, 0.447, 21.458], [2.513, 7.111, 20.983], [4.072, 0.676, 19.306], [9.475, 1.927, 18.836], [9.518, 8.361, 22.564], [4.52, 4.706, 17.488], [4.265, 9.509, 22.986], [2.513, 1.86, 20.976], [6.015, 3.109, 22.559], [11.268, 9.508, 22.989], [11.264, 7.066, 22.942], [2.492, 6.776, 18.712], [11.266, 5.699, 21.467], [2.577, 2.566, 19.015], [2.515, 3.111, 22.562], [7.768, 0.446, 21.458], [4.265, 5.699, 21.466], [7.89, 9.832, 17.514], [11.557, 8.402, 19.044], [3.747, 6.471, 16.726], [7.765, 0.549, 19.283], [7.72, 4.626, 17.781], [6.113, 7.358, 18.83], [6.051, 1.944, 18.832], [7.766, 4.257, 22.987], [6.193, 5.955, 17.37], [8.873, 2.328, 14.583], [11.113, 3.173, 19.046], [10.25, 7.13, 14.828], [11.266, 4.256, 22.989], [3.618, 1.918, 15.441], [4.265, 4.257, 22.989], [7.219, 2.385, 15.566], [6.088, 3.331, 17.216], [1.245, 5.21, 13.315], [9.38, 5.089, 14.689], [4.071, 8.557, 16.28], [7.367, -0.394, 14.924], [10.492, 9.877, 14.798], [2.328, 5.587, 15.204], [7.945, 8.428, 19.032], [3.761, 8.421, 18.576], [6.093, 8.784, 17.352], [7.895, 6.5, 13.953], [2.025, 1.713, 14.477], [7.74, 5.948, 19.358], [4.573, 0.01, 15.181], [6.734, 1.074, 17.035], [5.767, 10.302, 12.718], [8.675, 8.48, 14.156], [5.829, 6.334, 13.774], [11.318, 8.426, 15.704], [2.688, 1.678, 17.222], [10.63, 1.525, 15.453]]}, "run_times": ["melt and quench of 2 cells with the learned potential PET-MAD, 64 runs (166 atoms): 3,004 to 6,030 s each on 4 vCPUs (AMD EPYC).", "r²SCAN relaxation, 127 runs (166 atoms): 113 to 1,209 s each on 16 vCPUs (AMD EPYC, Intel Xeon).", "HSE06 single point, 4 runs (166 atoms): 428 to 587 s each on 16 vCPUs (AMD EPYC)."]}